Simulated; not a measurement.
{"formula": "Sr3Y2Ge3O12", "space_group": "Ia-3d", "property": "relaxed structure and formation energy", "method": {"name": "r²SCAN", "program": "dft", "known_error": "On oxides and halides in our tests, it missed measured formation enthalpies by 0.07 eV per atom and volumes by 1% on average. Its competing phases and elements may have used one too. Put on one zero, their energies agreed within 0.13 meV per atom in nine of ten, but about one magnetic run in fifty ended in another state."}, "notes": ["A learned potential took the relaxation's first steps, and DFT finished it. No distortion of lower symmetry was looked for, except any that an order of spins or orbitals brings, so the crystal may be unstable against one.", "The hull is built from a list of measured and predicted phases of these elements, in the same method. Most of those were relaxed by a learned potential and then loosely by DFT, which in a few left the potential's cell as it was.", "In our tests the cohesive energies of 22 transition metals missed by 0.4 eV per atom on average, and a compound carries its elements' errors in proportion.", "Our list of phases has no other structure of this formula, so none was compared.", "The gap in r²SCAN is typically 20 to 30% too narrow, by our tests."], "structure": {"cell": {"a": 13.113}, "sites": [["Sr", "24c", 0.125, 0, 0.25], ["Y", "16a", 0, 0, 0], ["Ge", "24d", 0.375, 0, 0.25], ["O", "96h", 0.0395, 0.0518, 0.659]], "relaxed_in": "r²SCAN", "before_relaxation": {"source": "a calculated one from the Materials Project", "space_group": "Ia-3d", "cell": {"a": 13.259}, "sites": [["Sr", "24c", 0.125, 0, 0.25], ["Y", "16a", 0, 0, 0], ["Ge", "24d", 0.375, 0, 0.25], ["O", "96h", 0.0389, 0.0513, 0.6589]]}}, "values": {"formation_energy_eV_per_atom": -2.904, "energy_above_hull_meV_per_atom": 0, "cohesive_energy_eV_per_atom": 5.87, "band_gap_eV": 3.89, "gap_is_direct": true, "least_direct_gap_eV": 3.89, "density_g_per_cm3": 5.01, "volume_Å3_per_atom": 14.09, "magnetic_order": "none", "dimensions_of_bonding": 3, "is_polar": false, "nearest_neighbours_Å": {"Ge–O": 1.77, "Y–O": 2.25, "Sr–O": 2.56}, "neighbours": {"Sr": "8 O (4 at 2.56 and 4 at 2.69 Å)", "Y": "6 O at 2.25 Å [YO₆ octahedron]", "Ge": "4 O at 1.77 Å [GeO₄ tetrahedron, angles 102 to 114°]", "O": "1 Ge at 1.77 Å, 1 Y at 2.25 Å and 2 Sr at 2.56 and 2.69 Å"}, "shortest_distances_of_other_pairs_Å": {"Sr–Ge": 3.28, "Sr–Y": 3.67, "Y–Ge": 3.67}, "lowest_mixture_of_other_formulas": [{"formula": "Y2GeO5", "space_group": "C2/c", "share_of_atoms": 0.4, "formation_energy_eV_per_atom": -3.176, "structure_is_from": "the Materials Project"}, {"formula": "Sr2GeO4", "space_group": "Pna2_1", "share_of_atoms": 0.35, "formation_energy_eV_per_atom": -2.746, "structure_is_from": "the Materials Project"}, {"formula": "SrGeO3", "space_group": "P-1", "share_of_atoms": 0.25, "formation_energy_eV_per_atom": -2.521, "structure_is_from": "the Materials Project"}], "energy_above_that_mixture_meV_per_atom": -42}, "notes_on_the_results": {"notes": ["Through its 8 O, Sr shares edges with 4 Sr, 4 Y and 2 Ge, and corners with 4 Ge. Through its 6 O, Y shares edges with 6 Sr, and corners with 6 Ge. Through its 4 O, Ge shares edges with 2 Sr, and corners with 4 Sr and 4 Y.", "The formation energy is relative to fcc Sr (ferromagnetic in r²SCAN, unlike the real metal; the moments lower that metal by about 8 meV per Sr atom), hcp Y (ferromagnetic in r²SCAN, unlike the real metal; the moments lower that metal by about 40 meV per Y atom), diamond Ge and O₂ molecules.", "The relaxed crystal is itself among the listed phases, one from the Materials Project, and the Materials Project or the COD lists a sample in its space group.", "No moments survive from a start with parallel spins.", "The band gap is direct, at Γ."]}, "run_times": {"relaxation_and_ground_state": ["The learned potential PET-MAD, first guess at the structure, which DFT may not use (80 atoms): 20 s on 4 vCPUs (AMD EPYC).", "r²SCAN single point, 2 runs (80 atoms): 20 s (2×2×2 k-mesh, spin-polarised) and 28 s (32 k-points) on 16 vCPUs (AMD EPYC).", "r²SCAN relaxation (80 atoms, 2×2×2 k-mesh, 5 steps): 17 s on 16 vCPUs (AMD EPYC).", "r²SCAN single point with band energies, 2 runs (80 atoms, 2×2×2 k-mesh): 14 s (bands at 2 k-points) and 17 s (bands at 8 k-points) on 16 vCPUs (AMD EPYC).", "Together these used 27 vCPU-minutes."]}}